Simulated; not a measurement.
{"material": "amorphous La₆₂Hf₃₁Si₇ oxide", "family": "amorphous high-κ oxides", "design": {"base": "La", "second": "Hf", "second_percent": 31, "third": "Si", "third_percent": 7, "fourth": null, "fourth_percent": 0, "nitrogen": 0}, "nominal_atomic_percent": {"Hf": 11.52, "La": 23.05, "O": 62.83, "Si": 2.6}, "method": "One cell of this glass, which learned potentials quenched from the melt and DFT then relaxed. One cell's values scatter about the glass's. Springs kept the hot anions from pairing. So fast a quench leaves more disorder than a real glass has, and the composition may really crystallise or unmix. VASP then calculated the cells in r²SCAN+rVV10 at one k-point, without spin. A cell counts as relaxed if no force is over 0.15 eV/Å. A learned potential proposes how the ions follow a strain or a field, and directions in which it slides are pinned. That can leave one cell's modulus a fifth too high. The moduli are Voigt's averages, an upper bound. Neighbours are counted within 1.32 times the cation's usual distance to its three nearest anions, and their means are over the cations. The mean bond length averages each kind of bond's median. The formation energy is from the elements' crystals and molecules, whose runs had their own cutoff and k-meshes, with no correction. The electrons' responses are plain r²SCAN's. The spectrum is of independent electrons on a finer mesh, with the empty bands raised by HSE06's shift. Tauc's line is fitted where α is 30,000 to 200,000 per cm, and no gap is given where it ends well below the cells' lowest transitions. The index is at 633 nm, from ε∞ in a finite field, with that spectrum's dispersion.", "check_against_measurements": {"summary": "Against measurements on dense films and bulk glasses of oxides and oxynitrides, this method's mean error, and its root-mean-square error in a change, were: density 1% low and 5% (45 cases); Young's modulus 18% low and 21% (29 cases); index 1% high and 3% (34 cases); dielectric constant κ 3% low and 37% (76 cases); Tauc gap 13% low and 23% (31 cases, and 1 with no value). Over amorphous materials of all sorts, they were 1% high and 2% for 50 bond lengths, and 1% high and 13% for 53 coordination numbers. No formation energy or thermal conductivity was compared.", "properties": {"density": {"bar": "met", "least_change_taken_as_resolved": "12%"}, "Young's modulus": {"bar": "missed, with an error in a change of 21% (23% among films), against a bar of 11% and 64% for predicting no change", "least_change_taken_as_resolved": "26%"}, "refractive index": {"bar": "missed, with an error in a change of 4.1% among films, against a bar of 3.5% and 19% for predicting no change", "least_change_taken_as_resolved": "7%"}, "dielectric constant κ": {"bar": "missed, with an error in a change of 37% (45% among films), against a bar of 15% and 90% for predicting no change", "least_change_taken_as_resolved": "57%"}, "Tauc gap": {"bar": "missed, with an error in a change of 23%, against a bar of 9% and 39% for predicting no change", "least_change_taken_as_resolved": "26%"}, "mean bond length": {"bar": "missed, with an error in a change of 2.7% among films, against a bar of 2% and 22% for predicting no change", "least_change_taken_as_resolved": "4%"}, "mean coordination number": {"bar": "missed, with an error in a change of 13% (15% among films), against a bar of 10% and 69% for predicting no change", "least_change_taken_as_resolved": "17%"}}}, "known_limit": "In the comparison with measurements, five of nine films with much La or Zr had a calculated κ of 1.6 to 1.8 times the measured one, though two of LaLuO₃ had a third too little. So a rise in κ that comes from adding either may not be real.", "atoms_in_the_cell": {"Hf": 11, "La": 22, "O": 61, "Si": 3}, "density_g_per_cm3": 6.989, "youngs_modulus_gpa": 95.743, "mean_coordination": 6.444, "mean_bond_length_angstrom": 2.336, "formation_energy_ev_per_atom": -3.69, "static_dielectric_constant": 22.225, "refractive_index": 2.043, "tauc_gap_ev": 5.251, "bulk_modulus_gpa": 95.98, "shear_modulus_gpa": 35.892, "electronic_dielectric_constant": 4.052, "hse06_gap_between_levels_at_gamma_ev": 4.968, "failures": [], "structure_from_the_learned_potential": {"cubic_cell_side_angstrom": 11.364, "positions_angstrom": {"Hf": [[4.719, 9.408, 9.482], [6.558, 8.144, 0.371], [0.957, 10.982, 3.499], [5.998, 11.112, 6.895], [3.623, 1.666, 5.541], [5.225, 2.636, 1.916], [10.134, 4.723, 3.799], [8.985, 1.843, 2.655], [0.635, 10.526, 7.295], [7.815, 4.678, 10.906], [2.005, 1.638, 8.485]], "La": [[0.075, 2.51, 5.744], [11.096, 7.535, 6.076], [5.766, 6.253, 8.73], [5.851, 10.993, 3.518], [2.081, 5.025, 8.109], [3.549, 8.779, 5.769], [7.041, 3.02, 5.375], [3.317, 0.074, 0.423], [11.095, 5.532, 0.411], [9.033, 8.371, 9.326], [3.557, 5.565, 0.093], [9.037, 10.716, 5.033], [7.44, 7.437, 5.326], [5.4, 2.564, 9.299], [10.685, 1.845, 10.559], [9.457, 4.932, 7.998], [2.667, 5.422, 3.504], [1.36, 8.154, 9.663], [1.321, 2.591, 2.24], [6.667, 5.578, 2.521], [9.62, 8.178, 2.064], [7.353, 0.059, 11.238]], "O": [[9.352, 2.82, 4.514], [9.048, 1.362, 0.702], [7.179, 2.879, 2.884], [2.894, 10.026, 10.005], [1.822, 7.517, 4.399], [5.174, 1.744, 6.983], [8.098, 11.324, 2.894], [1.832, 8.826, 7.254], [0.495, 9.087, 2.617], [0.588, 3.071, 8.78], [0.864, 3.943, 4.096], [5.795, 11.313, 9.151], [3.908, 7.515, 9.675], [1.616, 5.909, 10.291], [3.31, 1.65, 9.905], [8.41, 6.241, 9.694], [6.357, 3.304, 0.224], [10.636, 0.736, 3.527], [9.029, 0.842, 9.415], [4.741, 1.846, 3.808], [3.815, 6.266, 6.813], [2.261, 0.376, 6.914], [6.701, 9.624, 5.362], [5.254, 9.608, 0.218], [8.026, 11.035, 7.386], [2.394, 2.892, 6.809], [2.624, 7.382, 1.904], [0.161, 6.347, 8.034], [1.747, 4.7, 1.427], [2.799, 9.721, 3.4], [6.056, 6.183, 0.05], [1.289, 0.321, 1.585], [10.346, 3.406, 2.081], [6.994, 4.224, 9.049], [8.265, 5.429, 4.179], [4.287, 4.097, 5.195], [6.576, 8.353, 9.627], [4.569, 4.605, 2.202], [10.772, 9.156, 8.066], [6.285, 5.366, 6.446], [9.637, 3.928, 10.406], [6.999, 7.904, 2.349], [8.859, 7.141, 7.106], [0.659, 0.291, 9.102], [8.586, 5.729, 1.108], [1.918, 1.27, 4.335], [10.588, 4.956, 5.813], [10.362, 0.586, 6.945], [3.398, 2.296, 1.2], [5.013, 9.355, 7.484], [4.105, 4.55, 9.347], [8.25, 9.242, 0.212], [5.599, 0.704, 1.297], [4.982, 6.596, 4.517], [8.605, 2.447, 7.306], [7.014, 0.794, 5.278], [9.368, 8.47, 4.464], [10.789, 7.781, 11.086], [0.268, 10.176, 5.311], [4.405, 11.1, 5.468], [10.834, 6.281, 2.758]], "Si": [[1.929, 8.367, 2.967], [4.812, 5.519, 5.753], [8.974, 0.941, 7.793]]}}, "structure_relaxed_by_dft": {"cubic_cell_side_angstrom": 11.304, "positions_angstrom": {"Hf": [[4.703, 9.368, 9.436], [6.524, 8.107, 0.388], [0.959, 10.93, 3.455], [5.968, 11.04, 6.842], [3.614, 1.673, 5.496], [5.196, 2.611, 1.915], [10.075, 4.701, 3.792], [8.933, 1.829, 2.653], [0.649, 10.467, 7.24], [7.77, 4.649, 10.887], [1.992, 1.637, 8.427]], "La": [[0.083, 2.516, 5.753], [11.03, 7.486, 6.035], [5.753, 6.236, 8.677], [5.796, 10.871, 3.474], [2.059, 5.003, 8.072], [3.545, 8.725, 5.726], [6.993, 3.001, 5.349], [3.281, 0.061, 0.435], [11.023, 5.511, 0.416], [9.002, 8.347, 9.283], [3.544, 5.518, 0.097], [8.996, 10.667, 5.0], [7.389, 7.395, 5.326], [5.393, 2.552, 9.224], [10.652, 1.798, 10.51], [9.41, 4.889, 8.001], [2.62, 5.398, 3.483], [1.359, 8.112, 9.625], [1.276, 2.574, 2.224], [6.605, 5.571, 2.546], [9.566, 8.162, 2.058], [7.313, 0.071, 11.201]], "O": [[9.306, 2.795, 4.51], [9.022, 1.344, 0.706], [7.147, 2.899, 2.853], [2.874, 9.984, 9.938], [1.859, 7.509, 4.33], [5.178, 1.741, 6.931], [8.046, 11.244, 2.85], [1.833, 8.77, 7.214], [0.52, 9.047, 2.562], [0.521, 3.046, 8.632], [0.846, 3.931, 4.079], [5.763, 11.255, 9.104], [3.885, 7.475, 9.627], [1.594, 5.859, 10.244], [3.288, 1.661, 9.853], [8.391, 6.222, 9.714], [6.326, 3.24, 0.203], [10.579, 0.737, 3.501], [8.987, 0.773, 9.378], [4.768, 1.826, 3.795], [3.745, 6.235, 6.75], [2.253, 0.394, 6.854], [6.623, 9.551, 5.314], [5.206, 9.555, 0.239], [7.991, 10.932, 7.335], [2.402, 2.896, 6.768], [2.649, 7.351, 1.823], [0.137, 6.343, 8.041], [1.72, 4.682, 1.428], [2.846, 9.714, 3.285], [6.029, 6.139, 0.07], [1.216, 0.332, 1.514], [10.266, 3.409, 2.075], [6.993, 4.224, 9.017], [8.2, 5.381, 4.208], [4.235, 4.065, 5.131], [6.548, 8.319, 9.594], [4.537, 4.577, 2.202], [10.685, 9.116, 7.958], [6.221, 5.306, 6.425], [9.595, 3.896, 10.383], [6.931, 7.911, 2.369], [8.764, 7.077, 7.109], [0.667, 0.279, 9.053], [8.54, 5.721, 1.153], [1.939, 1.258, 4.275], [10.557, 4.939, 5.807], [10.315, 0.586, 6.902], [3.358, 2.286, 1.214], [5.019, 9.251, 7.441], [4.101, 4.535, 9.268], [8.209, 9.208, 0.228], [5.546, 0.688, 1.287], [4.956, 6.577, 4.488], [8.515, 2.413, 7.297], [6.996, 0.763, 5.234], [9.326, 8.42, 4.469], [10.74, 7.779, 11.066], [0.294, 10.129, 5.254], [4.371, 11.034, 5.446], [10.8, 6.267, 2.788]], "Si": [[1.97, 8.347, 2.888], [4.761, 5.481, 5.711], [8.923, 0.908, 7.76]]}}, "run_times": ["melt and quench on the learned potential PET-MAD-S 1.6 (with VASP's single points, to correct its pressure), 6 runs (97 to 102 atoms): 7,494 to 15,521 s each on 4 vCPUs (AMD EPYC).", "r²SCAN+rVV10 relaxation in VASP, 6 runs (97 to 102 atoms): 461 to 1,648 s each on 16 vCPUs (AMD EPYC, Intel Xeon).", "r²SCAN response to a field in VASP, 4 runs (97 to 102 atoms): 1,958 to 4,751 s each on 16 vCPUs (AMD EPYC, Intel Xeon).", "r²SCAN+rVV10 force constants in VASP, 4 runs (97 to 102 atoms): 927 to 1,208 s each on 16 vCPUs (AMD EPYC, Intel Xeon).", "r²SCAN+rVV10 elastic constants in VASP, 6 runs (97 to 102 atoms): 1,790 to 5,021 s each on 16 vCPUs (AMD EPYC, Intel Xeon).", "HSE06 levels in VASP, 4 runs (97 to 102 atoms): 339 to 633 s each on 16 vCPUs (AMD EPYC, Intel Xeon).", "r²SCAN optical spectrum in VASP, 4 runs (97 to 102 atoms): 994 to 2,278 s each on 16 vCPUs (AMD EPYC, Intel Xeon).", "r²SCAN response to a field in VASP (again, by damped steps, as the Born charges had missed their sum rule) (102 atoms): 2,635 s on 16 vCPUs (Intel Xeon)."]}